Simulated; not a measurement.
{"material": "Ca on GaN(0001)", "family": "contacts to nitride semiconductors", "design": {"semiconductor": "GaN", "face": "(0001)", "contact": "Ca"}, "name": "Ca on GaN(0001)", "semiconductor": "GaN", "semiconductor_face": "(0001)", "contact": "Ca", "contact_structure": "fcc", "contact_space_group": "Fm-3m", "spin": "none, so any magnetic order is left out", "terminating_element": null, "segregated_element": null, "method": "Periodic cells of alternating semiconductor and contact, each with two interfaces and its own orientation of the contact, which takes the strain. The learned potential PET-MAD chose each cell's endings and arrangement. Our DFT code then relaxed all but the semiconductor's middle in r²SCAN (PAW, 480 eV). A barrier joins r²SCAN's Fermi level to the bulk's HSE06 band edges through the electrostatic potential in that middle, with spin–orbit coupling in the valence edge. It is the named face's, and the interface energy is the mean of that face's and the opposite one's. The interface energy is against the bulk semiconductor and the strained contact, whose strain energy is the learned potential's, at the chemical potentials given, which are in the middle of any range that is left free, and against the pure element for any added atoms. That with no reservoir has each cell at the potentials that favour it least, of those that the two crystals allow. A relaxation has settled once its forces are under 0.12 eV/Å and the next step promises under 0.03 eV, or once they are under 0.35 eV/Å and two steps have gained under 0.03 eV.", "check_against_measurements": {"summary": "This method failed its comparison with measurements on such contacts. Against published electron barriers of 13 contacts on GaN and AlN, it was 1.16 eV off (root mean square), though studies of n-type and p-type layers differ by more than that among themselves. Within one study, the difference between two contacts was 1.00 eV off, which is worse than the 0.42 eV of predicting none. AlGaN₂, BN, most compounds and interface energies are unchecked. That comparison came before the search was made to favour stoichiometric faces, and a rerun of most of its cases was still worse than predicting none. The calculated gaps of GaN and AlN are 3.15 and 5.61 eV, against a measured 3.43 (Liu et al., MRS Proceedings) and 6.02 (Physical Review B 82, 075208, 2010). So these values are this method's, and aren't known to be a real contact's.", "properties": {}}, "notes": ["on this polar face the barrier is rough, as the potential's slope in the semiconductor's middle is followed in a straight line to the face", "every interface is clean and at 0 K; the search lets the outer 3 to 4 Å of each crystal mix, which for a reactive metal can take up most or all of the contact, as that may be only 11 Å thick", "the search is short and can miss the lowest arrangement, and the barriers have no image lowering or band bending", "the k-mesh is shifted to leave out the zone's centre, so states at a band's very edge aren't sampled; a negative barrier means that the Fermi level lies in the band, and its size is rough", "VASP supplied the band edges' small steps from the k-mesh to the true extrema, and the spin–orbit shift", "in choosing the cells, any more or less N than a stoichiometric face has was priced at whichever end of the semiconductor's range of chemical potentials favours it least", "the search could add or remove outer atoms, so the element that meets the contact needn't be the one that usually ends this face"], "caution": "Some of these results are doubtful; see the notes after them.", "electron_barrier_eV": 1.06, "hole_barrier_eV": 2.1, "hse06_band_gap_eV": 3.15, "interface_energy_J_per_m2": -1.34, "interface_energy_with_no_reservoir_J_per_m2": -0.6, "values_are": "means over the cells", "cells_without_a_result": 0, "barrier_standard_error_eV": 0.27, "barrier_standard_error_is": "from the 0.27 eV by which such a contact's cells usually scatter", "chemical_potentials_against_the_elements_eV": {"Ga": -0.65, "N": -0.65, "Ca": 0.0}, "cells": [{"contact_face": "(111)", "contact_strains_percent": [-6.5, -6.5], "area_angstrom2": 35.2, "formula": "Ca13Ga32N37", "electron_barrier_eV": 1.06, "hole_barrier_eV": 2.1, "interface_energy_J_per_m2": -1.34, "rough_electron_barrier_at_the_opposite_face_eV": 0.72, "depth_of_the_deepest_atom_whose_bonding_differs_from_the_bulks_angstrom": 5.2, "k_mesh": [6, 6, 1], "largest_force_eV_per_angstrom": 0.177, "relaxation_settled": true, "thickest_mixed_layer_angstrom": 3.3, "contact_atoms": 13, "contact_atoms_over_3.6_angstrom_from_the_semiconductors": 0, "structure_from_the_learned_potential": {"lattice_angstrom": [[6.377, 0.0, 0.0], [-3.188, 5.523, 0.0], [4.888, 3.413, 33.627]], "species": ["N", "N", "Ca", "Ca", "N", "N", "N", "N", "Ga", "Ga", "Ga", "Ga", "N", "N", "N", "N", "Ga", "Ga", "Ga", "Ga", "N", "N", "N", "N", "Ga", "Ga", "Ga", "Ga", "N", "N", "N", "N", "Ga", "Ga", "Ga", "Ga", "N", "N", "N", "N", "Ga", "Ga", "Ga", "Ga", "N", "N", "N", "N", "Ga", "Ga", "Ga", "Ga", "N", "N", "N", "N", "Ga", "Ga", "Ga", "Ga", "Ga", "Ga", "Ga", "N", "N", "N", "N", "Ga", "Ca", "Ca", "N", "N", "N", "Ca", "Ca", "Ca", "Ca", "Ca", "Ca", "Ca", "Ca", "Ca"], "cartesian_positions_angstrom": [[3.166, 5.557, -14.136], [3.168, 1.837, -14.084], [3.37, 3.685, -12.429], [1.507, 1.06, -12.464], [1.629, 2.762, -10.778], [-3.19, 5.523, -10.79], [3.169, 0.031, -10.77], [4.769, 2.733, -10.769], [1.564, 4.582, -10.054], [-0.001, 1.877, -10.054], [3.188, 1.842, -9.978], [-1.558, 4.591, -10.045], [1.591, 4.604, -8.116], [0.005, 1.846, -8.118], [3.191, 1.838, -8.069], [-1.588, 4.601, -8.113], [6.378, 0.002, -7.472], [1.592, 2.767, -7.449], [0.003, 5.516, -7.441], [-1.586, 2.765, -7.447], [0.002, -0.0, -5.525], [4.788, 2.764, -5.513], [0.003, 5.519, -5.504], [1.596, 2.764, -5.512], [1.6, 4.604, -4.865], [3.192, 1.842, -4.867], [-1.594, 4.603, -4.865], [0.003, 1.84, -4.866], [1.594, 4.602, -2.917], [3.188, 1.841, -2.917], [-1.594, 4.602, -2.917], [0.0, 1.841, -2.917], [0.0, 0.0, -2.277], [4.783, 2.761, -2.277], [0.0, 5.522, -2.277], [1.594, 2.761, -2.277], [0.0, 0.0, -0.32], [4.783, 2.761, -0.32], [0.0, 5.522, -0.32], [1.594, 2.761, -0.32], [1.594, 4.602, 0.32], [3.188, 1.841, 0.32], [-1.594, 4.602, 0.32], [0.0, 1.841, 0.32], [1.594, 4.602, 2.277], [3.188, 1.841, 2.277], [-1.594, 4.602, 2.277], [0.0, 1.841, 2.277], [0.0, 0.0, 2.917], [4.783, 2.761, 2.917], [0.0, 5.522, 2.917], [1.594, 2.761, 2.917], [0.027, 0.019, 4.96], [4.764, 2.738, 4.898], [0.006, 5.495, 4.87], [1.572, 2.774, 4.874], [1.61, 4.602, 5.46], [3.156, 1.838, 5.544], [-1.563, 4.555, 5.508], [-0.015, 1.892, 5.542], [3.263, 0.432, 7.629], [2.03, 2.624, 7.828], [0.173, 0.067, 7.82], [-1.434, 4.623, 7.54], [1.702, 4.65, 7.628], [0.141, 1.946, 7.642], [3.385, 1.72, 9.172], [-1.196, 2.99, 8.722], [1.093, 5.096, 10.052], [3.233, 3.069, 11.085], [-0.79, 3.654, 10.482], [2.704, 5.263, 11.667], [3.151, 2.09, 13.268], [5.755, 1.959, 12.058], [1.98, 4.393, 13.727], [-1.328, 5.501, 11.845], [3.642, 5.075, 18.208], [5.096, 6.633, 15.022], [4.674, 2.767, 14.914], [3.658, 9.196, 18.165], [3.206, 4.196, 21.174], [7.145, 7.12, 18.368]]}, "structure_relaxed_in_r2scan": {"lattice_angstrom": [[6.377, 0.0, 0.0], [-3.188, 5.523, 0.0], [5.289, 3.908, 33.834]], "species": ["N", "N", "Ca", "Ca", "N", "N", "N", "N", "Ga", "Ga", "Ga", "Ga", "N", "N", "N", "N", "Ga", "Ga", "Ga", "Ga", "N", "N", "N", "N", "Ga", "Ga", "Ga", "Ga", "N", "N", "N", "N", "Ga", "Ga", "Ga", "Ga", "N", "N", "N", "N", "Ga", "Ga", "Ga", "Ga", "N", "N", "N", "N", "Ga", "Ga", "Ga", "Ga", "N", "N", "N", "N", "Ga", "Ga", "Ga", "Ga", "Ga", "Ga", "Ga", "N", "N", "N", "N", "Ga", "Ca", "Ca", "N", "N", "N", "Ca", "Ca", "Ca", "Ca", "Ca", "Ca", "Ca", "Ca", "Ca"], "cartesian_positions_angstrom": [[3.161, 5.542, -14.141], [3.17, 1.844, -14.06], [3.486, 3.695, -12.513], [1.444, 1.181, -12.505], [1.635, 2.777, -10.755], [-3.181, 5.532, -10.784], [3.173, 0.036, -10.757], [4.779, 2.741, -10.755], [1.575, 4.592, -10.064], [-0.002, 1.883, -10.057], [3.195, 1.85, -10.002], [-1.555, 4.602, -10.058], [1.597, 4.61, -8.105], [0.009, 1.85, -8.103], [3.195, 1.847, -8.065], [-1.586, 4.604, -8.103], [6.383, 0.005, -7.475], [1.597, 2.772, -7.456], [0.005, 5.524, -7.455], [-1.583, 2.768, -7.455], [0.001, 0.005, -5.516], [4.785, 2.766, -5.504], [0.0, 5.525, -5.504], [1.594, 2.767, -5.505], [1.596, 4.608, -4.869], [3.189, 1.845, -4.87], [-1.595, 4.607, -4.869], [0.001, 1.844, -4.869], [1.594, 4.602, -2.917], [3.188, 1.841, -2.917], [-1.594, 4.602, -2.917], [0.0, 1.841, -2.917], [0.0, 0.0, -2.277], [4.783, 2.761, -2.277], [0.0, 5.522, -2.277], [1.594, 2.761, -2.277], [0.0, 0.0, -0.32], [4.783, 2.761, -0.32], [0.0, 5.522, -0.32], [1.594, 2.761, -0.32], [1.594, 4.602, 0.32], [3.188, 1.841, 0.32], [-1.594, 4.602, 0.32], [0.0, 1.841, 0.32], [1.594, 4.602, 2.277], [3.188, 1.841, 2.277], [-1.594, 4.602, 2.277], [0.0, 1.841, 2.277], [0.0, 0.0, 2.917], [4.783, 2.761, 2.917], [0.0, 5.522, 2.917], [1.594, 2.761, 2.917], [-0.012, 0.014, 4.89], [4.744, 2.735, 4.879], [-0.017, 5.481, 4.833], [1.572, 2.758, 4.868], [1.587, 4.597, 5.504], [3.153, 1.807, 5.536], [-1.618, 4.57, 5.509], [-0.031, 1.862, 5.564], [3.166, 0.428, 7.686], [1.831, 2.694, 8.007], [0.04, 0.007, 8.255], [-1.526, 4.686, 7.44], [1.581, 4.646, 7.497], [0.08, 1.923, 7.53], [2.97, 1.668, 9.294], [-0.988, 3.193, 8.568], [1.208, 5.329, 10.308], [3.444, 3.175, 11.246], [-0.661, 3.642, 10.359], [2.762, 5.449, 11.893], [4.349, 2.917, 13.602], [6.094, 2.266, 12.263], [2.992, 4.781, 14.023], [-1.714, 5.791, 10.674], [4.08, 5.553, 18.323], [6.228, 6.96, 14.628], [5.847, 3.185, 15.261], [4.105, 9.649, 18.445], [3.552, 4.604, 21.3], [7.555, 7.577, 18.496]]}}], "notes_on_the_results": {"notes": ["in cell 1 one or more of the contact's atoms have at least four N neighbours, as in their nitride, which the mixed layer's thickness can miss; the barrier is that of this reacted interface", "in cell 1 the two interfaces together hold much more N than the semiconductor's formula gives, as the search could add and remove atoms; a real contact with less N to draw on could have another barrier", "in cell 1 none of the contact's atoms is clear of the semiconductor's, so the Fermi level is the reacted layer's, which needn't be a metal", "in its cell the two crystals have mixed, so the interface isn't abrupt: the barrier there is that of the mixed layer found, and not of the contact's own crystal and face, and the interface energy includes the heat of that reaction, as far as this thin cell and short search let it go", "the search could add or remove atoms at the chemical potentials given, as if from a reservoir, and the interface energy includes what that gained; had the two crystals been their only source, with pure elements left over, the same cells would give −0.60 J/m², or less if those elements reacted in turn", "in cell 1 the thin contact has sheared, changed its structure or lost its order, as most atoms in its middle have left its crystal's sites, and the interface energy includes what that gained"]}, "run_times": ["structure search with the learned potential PET-MAD, 2 runs (82 to 102 atoms): 643 to 710 s each on 16 vCPUs (AMD EPYC).", "r²SCAN relaxation in our DFT code (82 atoms): 156 s on 16 vCPUs (Intel Xeon).", "r²SCAN single point in our DFT code (82 atoms): 344 s on 16 vCPUs (Intel Xeon)."]}